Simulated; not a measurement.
{"material": "amorphous SiO₂/largely crystalline HfO₂ with an oxide layer of 50% Sm and 50% Te", "family": "dipole layers between amorphous silica and largely crystalline hafnia", "design": {"dopant": "Sm", "codopant": "Te", "share": 50}, "added_cations_1e14_per_cm2": {"Sm": 3.63, "Te": 3.63}, "method": "Learned potentials made this structure. NEP89 quenched the two films, and PET-MAD relaxed them, and then, with every mass set to 25 u, melted the middle of the stack at 5000 K, held it at 3200 K for 4.5 ps, cooled it to 1400 K in 9 ps and then to 100 K, and relaxed it. r²SCAN in our DFT code at 500 eV (PAW, Γ point, dipole correction) then relaxed it for up to 12 steps, towards 0.12 eV/Å. Atoms tagged 0 stayed where the potentials put them, and those tagged 2 moved as one body. The undoped stacks' and crystalline oxides' values were calculated beforehand in our DFT code, with the same PAW files. A threshold shift is the vacuum step of a blank, which is the same stack with a layer of HfO₂, less this stack's. The learned potential is poor for open 4f shells, so it melted Y in place of Sm, and only the DFT relaxation tells the two apart. There Sm is trivalent, with its 4f electrons held in the core, so their levels are left out of the gap.", "check_against_measurements": "This method missed its check: for six elements, differences between mean shifts were 0.32 V off, where 0.25 was allowed and predicting no change gives 0.44. That supports a large change's direction, and not its size. The other quantities are unchecked. No measured shift was compared for Sm. No measured shift was compared for Te.", "limits": "There is no silicon channel, gate metal or fixed charge, and the layer was put at the interface by hand. The potentials have no explicit long-range electrostatics. PET-MAD's energies favour large dipoles more than r²SCAN's do, so it probably exaggerates differences between layers. The slab's free faces can set its gap. The melt's height is fixed by an assumed volume for each oxide, which the added thickness mostly repeats.", "note": "This is one small glass. Its step scatters from glass to glass by 0.6 to 1.2 V, depending on the layer, so only the mean of many is a prediction. A state's shares are as our DFT code divides it among the atoms, and another division would give other shares.", "caution": "Some of these results are doubtful; see the notes after them.", "zero_of_the_shifts": "The blank only adds HfO₂ to HfO₂, which should shift nothing, yet its vacuum step lies 0.26 ± 0.05 V from that of the stack with no layer, for an unknown cause. So the zero of these shifts is unsure by about that much, and those from the blank were mostly more negative than the measured ones.", "threshold_shift_of_all_cells_V": {"mean": -0.492, "standard_error": 0.078, "cells": 128, "mean_from_the_stack_with_no_layer": -0.228}, "r2SCAN": {"vacuum_step_hafnia_less_silica_eV": -1.49, "slab_gap_eV": 3.971, "highest_filled_state_shares": {"Si": 0.0, "O": 0.81, "Hf": 0.03, "Sm": 0.01, "Te": 0.15}, "lowest_empty_state_shares": {"Si": 0.0, "O": 0.43, "Hf": 0.24, "Sm": 0.03, "Te": 0.29}, "threshold_shift_V": 0.223, "largest_force_left_eV_per_angstrom": 0.318, "dopants": {"Sm": {"effective_coordination_number": 5.43, "oxygen_bond_angstrom": 2.312, "share_of_its_oxygens_on_Si": 0.32, "share_of_its_oxygens_on_Hf": 0.47}, "Te": {"effective_coordination_number": 3.16, "oxygen_bond_angstrom": 1.91, "share_of_its_oxygens_on_Si": 0.08, "share_of_its_oxygens_on_Hf": 0.54}}, "Si_O_Si_bridges": 42, "oxygens_on_one_Si": 12, "O_O_bonds": 0}, "structure_from_the_learned_potentials": {"cell_angstrom": [10.5, 10.5, 30.0], "elements": "Si O Si O O O O O O Si O O Si O O O Si O O O Si O O O Si O O O O O Si O Si Si Si Si Si Si O O O O O Si Si O O O Si O O Si O Si Si O O Si O Si O O O O Si O O O O O Si O O O O Hf O O O O Hf O O Hf O Hf Hf O O O O O Hf O Hf O Hf O Hf Hf Hf O Hf O Hf O Hf O Hf O O Hf O O Hf O Hf O O O O O O Hf Hf Hf Hf O O O O Hf O O O O O O O O O Hf O O Sm O O O O O Te Te Te O Sm O O Sm Sm O O O O O Te O", "tags": "1101011001111011100000001111101011110001110010010010100110011011100100011222211212221212111121121112121222112221121122111211122112222222111122121111111111111111111111", "positions_angstrom": [[9.07, 5.964, 11.65], [4.39, 4.042, 12.45], [9.562, 9.841, 6.65], [10.278, 9.52, 11.903], [8.583, 8.67, 6.042], [9.662, 4.534, 11.381], [5.087, 1.426, 11.84], [3.155, 3.699, 8.205], [9.185, 4.072, 5.946], [4.792, 4.743, 11.071], [3.542, 0.139, 10.114], [0.544, 0.609, 10.093], [8.186, 8.115, 9.666], [2.905, 9.26, 7.938], [4.132, 8.172, 10.329], [7.033, 2.703, 13.002], [3.076, 9.176, 9.574], [1.441, 1.63, 7.641], [7.373, 2.01, 6.125], [2.531, 6.176, 7.655], [7.741, 3.559, 6.576], [5.068, 5.57, 7.935], [2.299, 7.861, 5.715], [6.284, 1.317, 8.396], [3.609, 0.796, 11.597], [1.155, 3.057, 9.897], [9.619, 8.832, 9.46], [5.388, 6.219, 11.547], [7.276, 0.218, 12.628], [8.574, 0.166, 7.667], [7.179, 9.157, 12.31], [7.752, 3.458, 8.232], [4.568, 7.614, 11.827], [6.74, 2.684, 9.282], [6.703, 1.552, 11.937], [10.002, 8.382, 13.001], [7.122, 0.737, 7.14], [2.515, 6.272, 6.038], [0.587, 4.054, 7.661], [3.323, 10.303, 12.826], [2.907, 3.311, 14.918], [3.569, 5.296, 10.104], [2.121, 0.061, 5.737], [1.067, 1.28, 6.072], [8.181, 3.243, 18.627], [4.037, 5.784, 5.561], [10.129, 0.573, 5.738], [1.628, 8.74, 10.163], [3.575, 5.255, 8.49], [0.416, 9.106, 7.162], [2.44, 1.884, 11.682], [7.108, 8.424, 6.741], [10.41, 2.056, 12.21], [5.492, 5.781, 6.375], [1.964, 9.177, 6.612], [7.373, 9.009, 10.722], [5.727, 8.527, 12.601], [1.657, 3.068, 8.377], [7.347, 8.009, 8.301], [0.941, 1.91, 11.014], [8.357, 8.486, 13.267], [6.373, 9.893, 6.582], [3.687, 8.98, 15.712], [2.578, 1.427, 18.805], [0.251, 9.558, 10.358], [0.985, 2.749, 5.363], [1.237, 5.369, 5.49], [8.003, 5.602, 12.898], [6.233, 7.219, 6.109], [6.572, 4.59, 6.048], [0.334, 4.105, 6.06], [8.706, 6.35, 15.496], [0.595, 6.931, 20.913], [2.332, 8.141, 22.817], [0.569, 3.207, 24.632], [4.081, 7.027, 23.103], [5.826, 5.62, 22.618], [4.112, 2.998, 17.256], [0.384, 4.443, 20.194], [7.585, 0.4, 24.568], [5.846, 5.658, 20.364], [4.077, 3.211, 24.63], [0.575, 0.398, 24.574], [4.074, 1.776, 23.105], [7.449, 1.931, 10.551], [0.581, 7.024, 23.11], [9.112, 0.472, 20.503], [7.572, 3.21, 24.628], [4.033, 9.442, 20.508], [1.454, 3.735, 17.364], [1.903, 0.438, 15.456], [8.403, 6.664, 10.355], [9.323, 4.36, 24.205], [7.445, 1.426, 21.051], [5.879, 10.355, 20.588], [2.319, 0.364, 22.62], [0.657, 7.978, 18.96], [4.122, 1.49, 20.976], [6.647, 0.654, 17.093], [2.322, 4.359, 24.205], [2.289, 5.598, 20.494], [5.824, 2.892, 22.81], [9.283, 5.774, 20.429], [4.073, 5.651, 24.571], [0.57, 1.774, 23.103], [4.087, 8.459, 24.632], [0.844, 2.777, 19.18], [9.278, 2.168, 19.327], [5.826, 4.361, 24.199], [7.58, 8.46, 24.63], [5.831, 8.144, 22.808], [2.381, 2.046, 16.614], [8.607, 0.273, 17.149], [9.324, 5.62, 22.624], [4.589, 2.529, 19.207], [9.716, 6.661, 18.628], [9.334, 9.612, 24.201], [9.334, 8.142, 22.816], [0.74, 1.599, 20.915], [6.27, 9.112, 16.763], [0.436, 9.025, 17.258], [0.585, 8.456, 24.637], [4.833, 6.599, 16.078], [2.572, 9.096, 14.128], [2.486, 0.179, 20.517], [7.576, 1.776, 23.099], [5.833, 9.609, 24.2], [0.672, 9.662, 20.062], [2.149, 6.652, 18.694], [5.828, 0.367, 22.618], [7.572, 5.652, 24.577], [7.58, 7.027, 23.104], [4.077, 0.4, 24.573], [2.322, 2.888, 22.82], [9.329, 0.366, 22.613], [2.317, 5.616, 22.622], [9.066, 3.831, 17.428], [5.12, 5.963, 18.593], [4.041, 6.488, 21.015], [5.407, 0.589, 18.778], [0.575, 5.649, 24.582], [2.332, 9.609, 24.205], [7.57, 6.737, 20.974], [9.323, 2.894, 22.811], [9.114, 3.42, 13.076], [3.342, 7.609, 12.909], [10.213, 6.922, 12.332], [5.728, 3.761, 10.045], [7.933, 4.468, 19.698], [6.568, 4.596, 15.001], [4.686, 8.162, 17.109], [1.912, 4.737, 14.086], [7.11, 6.315, 14.539], [5.862, 1.384, 15.53], [3.498, 5.165, 17.355], [2.875, 3.935, 19.581], [0.165, 4.156, 14.59], [10.243, 5.331, 16.634], [5.255, 3.059, 14.267], [0.507, 1.412, 17.376], [0.573, 8.61, 14.18], [7.716, 9.632, 20.082], [6.812, 2.522, 18.18], [5.456, 3.785, 20.364], [10.333, 0.023, 16.244], [1.947, 5.847, 15.616]]}, "structure_after_r2SCAN": {"cell_angstrom": [10.5, 10.5, 30.0], "elements": "Si O Si O O O O O O Si O O Si O O O Si O O O Si O O O Si O O O O O Si O Si Si Si Si Si Si O O O O O Si Si O O O Si O O Si O Si Si O O Si O Si O O O O Si O O O O O Si O O O O Hf O O O O Hf O O Hf O Hf Hf O O O O O Hf O Hf O Hf O Hf Hf Hf O Hf O Hf O Hf O Hf O O Hf O O Hf O Hf O O O O O O Hf Hf Hf Hf O O O O Hf O O O O O O O O O Hf O O Sm O O O O O Te Te Te O Sm O O Sm Sm O O O O O Te O", "tags": "1101011001111011100000001111101011110001110010010010100110011011100100011222211212221212111121121112121222112221121122111211122112222222111122121111111111111111111111", "positions_angstrom": [[8.984, 5.766, 11.486], [4.342, 3.985, 12.433], [9.562, 9.841, 6.65], [10.429, 9.306, 11.858], [8.583, 8.67, 6.042], [9.528, 4.339, 11.114], [5.144, 1.26, 11.837], [3.155, 3.699, 8.205], [9.185, 4.072, 5.946], [4.806, 4.667, 11.054], [3.672, -0.02, 10.076], [0.681, 0.398, 10.0], [8.243, 8.032, 9.622], [2.905, 9.26, 7.938], [4.284, 8.028, 10.18], [6.993, 2.63, 12.916], [3.174, 9.041, 9.53], [1.441, 1.63, 7.641], [7.373, 2.01, 6.125], [2.531, 6.176, 7.655], [7.741, 3.559, 6.576], [5.068, 5.57, 7.935], [2.299, 7.861, 5.715], [6.284, 1.317, 8.396], [3.674, 0.655, 11.536], [1.133, 2.962, 9.877], [9.738, 8.614, 9.418], [5.49, 6.105, 11.496], [7.413, 0.148, 12.579], [8.574, 0.166, 7.667], [7.288, 9.087, 12.247], [7.752, 3.458, 8.232], [4.687, 7.517, 11.702], [6.768, 2.653, 9.277], [6.747, 1.44, 11.886], [10.058, 8.121, 12.882], [7.122, 0.737, 7.14], [2.515, 6.272, 6.038], [0.587, 4.054, 7.661], [3.29, 10.189, 12.75], [2.817, 2.828, 14.38], [3.582, 5.259, 10.108], [2.121, 0.061, 5.737], [1.067, 1.28, 6.072], [8.307, 3.037, 18.217], [4.037, 5.784, 5.561], [10.129, 0.573, 5.738], [1.761, 8.542, 10.148], [3.575, 5.255, 8.49], [0.416, 9.106, 7.162], [2.566, 1.796, 11.5], [7.108, 8.424, 6.741], [10.569, 1.8, 12.134], [5.492, 5.781, 6.375], [1.964, 9.177, 6.612], [7.534, 9.018, 10.666], [5.817, 8.467, 12.466], [1.657, 3.068, 8.377], [7.347, 8.009, 8.301], [1.045, 1.718, 10.898], [8.432, 8.341, 13.179], [6.373, 9.893, 6.582], [3.749, 9.179, 15.574], [2.591, 1.183, 18.222], [0.374, 9.351, 10.305], [0.985, 2.749, 5.363], [1.237, 5.369, 5.49], [7.952, 5.402, 12.757], [6.233, 7.219, 6.109], [6.572, 4.59, 6.048], [0.334, 4.105, 6.06], [8.684, 6.08, 15.282], [0.653, 6.715, 20.409], [2.34, 7.881, 22.263], [0.576, 2.947, 24.078], [4.088, 6.767, 22.55], [5.834, 5.36, 22.064], [4.226, 2.67, 16.617], [0.416, 4.272, 19.679], [7.593, 0.14, 24.015], [5.916, 5.442, 19.816], [4.084, 2.951, 24.076], [0.583, 0.138, 24.021], [4.082, 1.516, 22.551], [7.506, 1.874, 10.52], [0.588, 6.764, 22.556], [8.998, 0.084, 19.827], [7.58, 2.95, 24.074], [3.922, 9.204, 19.94], [1.597, 3.496, 16.837], [1.628, 0.152, 15.034], [8.286, 6.553, 10.267], [9.331, 4.1, 23.651], [7.411, 1.108, 20.48], [5.771, 10.075, 20.088], [2.327, 0.104, 22.066], [0.734, 7.759, 18.552], [4.125, 1.248, 20.426], [6.902, 0.292, 16.848], [2.33, 4.099, 23.651], [2.318, 5.314, 19.957], [5.832, 2.632, 22.256], [9.306, 5.587, 19.907], [4.081, 5.391, 24.017], [0.578, 1.514, 22.549], [4.095, 8.199, 24.078], [0.775, 2.602, 18.632], [9.299, 1.971, 19.023], [5.833, 4.101, 23.645], [7.588, 8.2, 24.076], [5.839, 7.884, 22.254], [2.344, 1.777, 16.127], [8.849, -0.198, 17.431], [9.331, 5.36, 22.07], [4.547, 2.261, 18.658], [9.719, 6.595, 18.189], [9.341, 9.352, 23.647], [9.342, 7.882, 22.262], [0.889, 1.465, 20.364], [6.42, 8.813, 16.47], [0.675, 8.789, 16.84], [0.593, 8.197, 24.083], [4.67, 6.705, 15.611], [2.606, 8.876, 13.987], [2.412, 0.009, 19.969], [7.584, 1.516, 22.545], [5.841, 9.349, 23.646], [0.59, 9.474, 19.608], [2.13, 6.338, 18.119], [5.836, 0.107, 22.064], [7.579, 5.392, 24.023], [7.588, 6.767, 22.55], [4.085, 0.14, 24.019], [2.33, 2.628, 22.266], [9.337, 0.107, 22.06], [2.325, 5.356, 22.068], [9.463, 3.618, 17.226], [5.324, 5.984, 18.047], [4.064, 6.22, 20.445], [5.427, 0.374, 18.258], [0.582, 5.389, 24.028], [2.34, 9.349, 23.651], [7.595, 6.529, 20.451], [9.33, 2.634, 22.258], [9.152, 3.178, 12.898], [3.438, 7.493, 12.738], [10.168, 6.686, 12.147], [5.724, 3.674, 10.053], [7.932, 4.289, 19.21], [6.411, 4.518, 14.973], [4.731, 8.095, 16.838], [2.026, 4.338, 13.497], [7.08, 6.142, 14.368], [6.355, 0.975, 15.195], [3.684, 4.982, 16.804], [2.93, 3.689, 19.032], [0.276, 4.006, 14.242], [10.527, 5.251, 16.205], [5.27, 2.725, 14.324], [0.442, 1.252, 16.902], [0.626, 8.211, 14.08], [7.533, 9.267, 19.601], [7.034, 2.279, 17.624], [5.483, 3.576, 19.667], [10.306, -0.278, 15.967], [2.279, 5.503, 14.958]]}, "notes_on_the_results": {"known_limit": "Where our DFT code holds a lanthanide's 4f shell in the core, it uses pslibrary's PAW files with an added f projector. That projector was set by agreement with VASP, so a repeat in VASP isn't wholly independent. "}, "run_times": ["melt and quench of 2 cells with the learned potential PET-MAD, 64 runs (166 atoms): 2,149 to 7,914 s each on 4 vCPUs (AMD EPYC, Intel Xeon).", "r²SCAN relaxation in our DFT code, 128 runs (166 atoms): 129 to 959 s each on 16 vCPUs (AMD EPYC, Intel Xeon).", "HSE06 single point in our DFT code, 4 runs (166 atoms): 522 to 1,186 s each on 16 vCPUs (AMD EPYC, Intel Xeon)."]}